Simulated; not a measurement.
{"formula": "ZnInGaO4", "crystal": "ordered InGaZnO4", "space_group": "R3m", "property": "how much a point defect lowers the lattice thermal conductivity", "of": {"defect": "Co on In's site", "site": "3a (0, 0, 0.2153)", "charge": 1, "unpaired_electrons": 1, "guest's_distance_from_that_site_in_r²SCAN_Å": 0.01, "masses_amu": {"Co": 58.9, "In": 114.8}, "1e20_per_cm3_as_percent_of_the_atoms": 0.12}, "series": ["Defects on In's site in ordered InGaZnO4, at a charge of +1, as scatterers of heat", "Co on In's site in ordered InGaZnO4, at each charge, as a scatterer of heat", "Co on In's site in different crystals, at a charge of +1, as a scatterer of heat"], "method": {"programs": "VASP 6.6.1 for the forces, phono3py 4.13 for three-phonon scattering and the Boltzmann equation, FourPhonon 1.3 for four-phonon scattering, and our own scripts for the sum over the three lowest branches, isotope scattering (by Tamura's formula), relaxations, force constants and T-matrix", "steps": ["The defect's spin and starting structure were taken from a separate search of ours in VASP, among several structures. By that search's energies in r²SCAN, set against HSE06's band edges, this is its stable charge for Fermi levels from 0 to 1.16 eV above the valence-band top, in a gap of 3.03 eV.", "It was relaxed in r²SCAN in supercells of 63 and 175 sites, and from r²SCAN's structure in HSE06 and in PBEsol in 63, each at that method's own lattice constants, in a uniform background charge, with its spin held. Its distances and stretching constants are given for the large supercell in r²SCAN, and for the small one in the other two. ", "In each of those, force constants were calculated for the guest and its first neighbours, and for any far-moved or spin-bearing atoms and their neighbours, by moves of ±0.02 Å, with symmetry used for equivalent atoms. In r²SCAN's small supercell that was done for the nearest 14 atoms, out to about the second neighbours, and every method takes the outer ones' part from there. HSE06 and PBEsol take the change from the small supercell to the large one from r²SCAN. Further out, to about 9 Å, the change in the force constants comes from the defect's strain and the pure crystal's third-order constants.", "Each phonon's rate of scattering is the T-matrix's, which holds to all orders for one defect in an endless crystal (after Mingo and others, 2010). It's averaged over the defect's orientations, multiplied by the concentration, and added to the phonon's other rates. A rate that is given for a frequency is a weighted mean over the phonons within about 12% of it, each scaled to it as the fourth power (or within about 20% and as the square, for the pure crystal's). So near a sharp resonance it can be far from the rate at that very frequency. Mass and bonds interfere, so their separate parts don't add up to the whole. A resonance here is a frequency at which one scattering channel's phase shift rises through an odd multiple of π/2, where that channel scatters as strongly as it can. It may be sharp or very broad, and is counted only if the shift goes on by at least 0.1π before it falls back. The shifts are found with the crystal's spectrum smoothed over about 0.2% of its highest frequency, so a resonance that needs a sharper feature of that spectrum, such as a flat band's edge, isn't counted. In 200 tests on coarser grids of frequencies and wavevectors, 96% gave the same result within 3%. In the others the lowest resonance moved by up to 60%, or was found on only one grid.", "The pure crystal was relaxed in each method, at 0 K and with no thermal expansion. HSE06's was relaxed in r²SCAN with the hybrid's change in the forces and stress added, as found in a supercell of 63 atoms.", "Its harmonic force constants come from moving each atom by ±0.02 Å, in r²SCAN in a supercell of 224 atoms. HSE06's and PBEsol's are those, plus the method's own difference from r²SCAN in 63 atoms. Each supercell has one k-point, away from Γ, and a cutoff of 420 eV. The dipoles' long-range part has VASP's Born charges in PBEsol, and the electronic permittivity in r²SCAN from our DFT code. It's multiplied by 1.07 in HSE06 and 0.89 in PBEsol, as fitted to their distant force constants.", "Its third- and fourth-order constants were fitted to the forces in small, randomly shaken supercells, in r²SCAN and in PBEsol. HSE06 has no fit of its own. It takes r²SCAN's, with the third order multiplied by 0.97, the ratio of the two methods' cubic forces in one shaken supercell.", "The conductivity is the lattice's alone, with three-phonon, four-phonon and natural isotope scattering, and is a mean over directions unless one is named. Relaxation times were summed over a mesh of 4,761 wavevectors, except in the three lowest branches, which our own script summed over 6,000 distinct ones that crowd towards Γ. There the three- and four-phonon rates are interpolated, with the three-phonon ones near Γ calculated on meshes two and four times as fine. For longer waves than were calculated, both are taken to fall as the square of the frequency. What the full solution of the Boltzmann equation adds to the relaxation times' result was taken from a mesh of 729 wavevectors, and the tunnelling between branches was added."], "known_error": "This method missed our pass mark against measurements at 300 K. For 11 impurities that give few free carriers, r²SCAN's added thermal resistivity is typically off by a factor of 1.6, either way, where the mark was 1.5. The worst three are off by 2.5 to 3, and the conductivity itself typically by 22%. Of 21 pairs of their samples that differ clearly, 15 are in the right order. A twelfth impurity gave no result. No oxide is in that check. It's much worse for dopants that give free carriers. For five in Si, 3C-SiC and GaN, the measured added resistivity is typically four times r²SCAN's, and can be far more, probably because the carriers' own scattering is left out. So these values aren't those of a crystal with that many free carriers. The change in the force constants is cut off beyond the nearest atoms, in every method alike. Against r²SCAN's own forces for a frozen sound wave, on ten dopants, that put the bonds' part of the scattering off by about 10% in the middle of the acoustic band, and by a typical factor of 1.5 (2.7 at worst) at the lowest frequencies tested, either way. Against published calculations of 12 defects, r²SCAN's added resistivity is within 40% for nine. For three shallow dopants it's about two to four times smaller than theirs, which we haven't explained."}, "results": {"r²SCAN": {"mean_conductivity_at_300_K_without_free_carriers_W_per_m_K": {"pure": 24.6, "1e17 per cm³": 24.6, "1e18 per cm³": 24.6, "1e19 per cm³": 24.3, "1e20 per cm³": 22.0, "1e21 per cm³": 14.7}, "defects_per_cm3_that_lower_it_by": {"a tenth": 9.2e+19, "half": "over 1e21"}, "with_1e20_defects_per_cm3": {"fall_at_300_K_percent": 11, "added_thermal_resistivity_at_300_K_m_K_per_kW": 4.8, "conductivity_at_300_K_with_part_of_the_scattering_W_per_m_K": {"the change of mass alone": 23.7, "the change of the bonds alone": 22.5}, "other_conductivities_W_per_m_K": {"across c, at 300 K": {"pure": 27.8, "with_defects": 24.6}, "along c, at 300 K": {"pure": 18.2, "with_defects": 16.9}, "at 200 K": {"pure": 43.5, "with_defects": 36.5}, "at 400 K": {"pure": 17.2, "with_defects": 15.9}, "at 600 K": {"pure": 10.6, "with_defects": 10.1}, "with boundaries that limit free paths to 20 nm, at 300 K": {"pure": 5.76, "with_defects": 5.19}, "with boundaries that limit free paths to 100 nm, at 300 K": {"pure": 10.4, "with_defects": 9.02}, "with boundaries that limit free paths to 1000 nm, at 300 K": {"pure": 17.0, "with_defects": 14.7}}, "below_which_half_of_the_heat_is_carried_by_relaxation_times_at_300_K": {"frequency_THz": {"pure": 1.7}, "free_path_nm": {"pure": 180}}, "mean_scattering_rates_of_phonons_at_300_K_per_ns": {"0.5 THz": {"by_the_defects": 0.017, "by_their_mass_alone": 0.0037, "by_their_bonds_alone": 0.014, "in_the_pure_crystal": 1.8}, "1 THz": {"by_the_defects": 0.27, "by_their_mass_alone": 0.057, "by_their_bonds_alone": 0.21, "in_the_pure_crystal": 8.0}, "1.5 THz": {"by_the_defects": 1.4, "by_their_mass_alone": 0.29, "by_their_bonds_alone": 1.2, "in_the_pure_crystal": 21}, "2 THz": {"by_the_defects": 3.7, "by_their_mass_alone": 0.68, "by_their_bonds_alone": 3.1, "in_the_pure_crystal": 37}, "3 THz": {"by_the_defects": 38, "by_their_mass_alone": 12, "by_their_bonds_alone": 37, "in_the_pure_crystal": 130}, "4 THz": {"by_the_defects": 68, "by_their_mass_alone": 13, "by_their_bonds_alone": 56, "in_the_pure_crystal": 170}}}, "lowest_resonance": {"frequency_THz": 2.6}, "the_guest's_neighbours": [{"to": "3 O", "distance_Å": 1.94, "stretching_constant_eV_per_Å2": 3.8}, {"to": "3 O", "stretching_constant_eV_per_Å2": 3.6}], "In's_neighbours_in_the_pure_crystal": [{"to": "6 O", "distance_Å": 2.19, "stretching_constant_eV_per_Å2": 4.3}], "principal_stiffnesses_against_moving_that_atom_alone_eV_per_Å2": {"Co": [18.4, 25.9, 25.9], "In in the pure crystal": [10.3, 19.5, 19.5]}}, "HSE06": {"mean_conductivity_at_300_K_without_free_carriers_W_per_m_K": {"pure": 25.5, "1e17 per cm³": 25.5, "1e18 per cm³": 25.4, "1e19 per cm³": 25.1, "1e20 per cm³": 22.7, "1e21 per cm³": 15.1}, "defects_per_cm3_that_lower_it_by": {"a tenth": 8.9e+19, "half": "over 1e21"}, "with_1e20_defects_per_cm3": {"fall_at_300_K_percent": 11, "added_thermal_resistivity_at_300_K_m_K_per_kW": 4.8, "conductivity_at_300_K_with_part_of_the_scattering_W_per_m_K": {"the change of mass alone": 24.6, "the change of the bonds alone": 23.2}, "other_conductivities_W_per_m_K": {"across c, at 300 K": {"pure": 28.7, "with_defects": 25.2}, "along c, at 300 K": {"pure": 19.1, "with_defects": 17.6}, "at 200 K": {"pure": 44.8, "with_defects": 37.4}, "at 400 K": {"pure": 17.8, "with_defects": 16.3}, "at 600 K": {"pure": 11.0, "with_defects": 10.4}, "with boundaries that limit free paths to 20 nm, at 300 K": {"pure": 5.88, "with_defects": 5.27}, "with boundaries that limit free paths to 100 nm, at 300 K": {"pure": 10.7, "with_defects": 9.19}, "with boundaries that limit free paths to 1000 nm, at 300 K": {"pure": 17.4, "with_defects": 15.0}}, "below_which_half_of_the_heat_is_carried_by_relaxation_times_at_300_K": {"frequency_THz": {"pure": 1.7}, "free_path_nm": {"pure": 180}}, "mean_scattering_rates_of_phonons_at_300_K_per_ns": {"0.5 THz": {"by_the_defects": 0.016, "by_their_mass_alone": 0.0035, "by_their_bonds_alone": 0.013, "in_the_pure_crystal": 1.7}, "1 THz": {"by_the_defects": 0.26, "by_their_mass_alone": 0.054, "by_their_bonds_alone": 0.2, "in_the_pure_crystal": 8.2}, "1.5 THz": {"by_the_defects": 1.4, "by_their_mass_alone": 0.29, "by_their_bonds_alone": 1.2, "in_the_pure_crystal": 20}, "2 THz": {"by_the_defects": 3.8, "by_their_mass_alone": 0.69, "by_their_bonds_alone": 3.1, "in_the_pure_crystal": 35}, "3 THz": {"by_the_defects": 48, "by_their_mass_alone": 11, "by_their_bonds_alone": 47, "in_the_pure_crystal": 120}, "4 THz": {"by_the_defects": 73, "by_their_mass_alone": 12, "by_their_bonds_alone": 64, "in_the_pure_crystal": 170}}}, "the_guest's_neighbours": [{"to": "5 O", "distance_Å": 1.95}, {"to": "1 O"}], "In's_neighbours_in_the_pure_crystal": [{"to": "6 O", "distance_Å": 2.19, "stretching_constant_eV_per_Å2": 4.1}], "principal_stiffnesses_against_moving_that_atom_alone_eV_per_Å2": {"Co": [20.3, 27.3, 27.3], "In in the pure crystal": [10.3, 19.5, 19.5]}}, "PBEsol": {"mean_conductivity_at_300_K_without_free_carriers_W_per_m_K": {"pure": 23.3, "1e17 per cm³": 23.3, "1e18 per cm³": 23.3, "1e19 per cm³": 22.9, "1e20 per cm³": 20.5, "1e21 per cm³": 13.1}, "defects_per_cm3_that_lower_it_by": {"a tenth": 7.8e+19, "half": "over 1e21"}, "with_1e20_defects_per_cm3": {"fall_at_300_K_percent": 12, "added_thermal_resistivity_at_300_K_m_K_per_kW": 5.9, "conductivity_at_300_K_with_part_of_the_scattering_W_per_m_K": {"the change of mass alone": 22.5, "the change of the bonds alone": 20.9}, "other_conductivities_W_per_m_K": {"across c, at 300 K": {"pure": 26.2, "with_defects": 22.7}, "along c, at 300 K": {"pure": 17.5, "with_defects": 16.0}, "at 200 K": {"pure": 41.0, "with_defects": 33.6}, "at 400 K": {"pure": 16.3, "with_defects": 14.8}, "at 600 K": {"pure": 10.2, "with_defects": 9.58}, "with boundaries that limit free paths to 20 nm, at 300 K": {"pure": 5.48, "with_defects": 4.88}, "with boundaries that limit free paths to 100 nm, at 300 K": {"pure": 9.81, "with_defects": 8.37}, "with boundaries that limit free paths to 1000 nm, at 300 K": {"pure": 16.0, "with_defects": 13.6}}, "below_which_half_of_the_heat_is_carried_by_relaxation_times_at_300_K": {"frequency_THz": {"pure": 1.6}, "free_path_nm": {"pure": 190}}, "mean_scattering_rates_of_phonons_at_300_K_per_ns": {"0.5 THz": {"by_the_defects": 0.029, "by_their_mass_alone": 0.0041, "by_their_bonds_alone": 0.025, "in_the_pure_crystal": 1.9}, "1 THz": {"by_the_defects": 0.45, "by_their_mass_alone": 0.063, "by_their_bonds_alone": 0.39, "in_the_pure_crystal": 8.4}, "1.5 THz": {"by_the_defects": 2.3, "by_their_mass_alone": 0.32, "by_their_bonds_alone": 2.0, "in_the_pure_crystal": 22}, "2 THz": {"by_the_defects": 6.2, "by_their_mass_alone": 0.75, "by_their_bonds_alone": 5.5, "in_the_pure_crystal": 40}, "3 THz": {"by_the_defects": 28, "by_their_mass_alone": 11, "by_their_bonds_alone": 28, "in_the_pure_crystal": 120}, "4 THz": {"by_the_defects": 84, "by_their_mass_alone": 16, "by_their_bonds_alone": 75, "in_the_pure_crystal": 190}}}, "lowest_resonance": {"frequency_THz": 2.5}, "the_guest's_neighbours": [{"to": "4 O", "distance_Å": 1.94, "stretching_constant_eV_per_Å2": 3.6}, {"to": "1 O"}, {"to": "1 O"}], "In's_neighbours_in_the_pure_crystal": [{"to": "6 O", "distance_Å": 2.19, "stretching_constant_eV_per_Å2": 4.1}], "principal_stiffnesses_against_moving_that_atom_alone_eV_per_Å2": {"Co": [19.2, 25.1, 25.5], "In in the pure crystal": [9.7, 18.4, 18.4]}}}, "structure": {"host": {"cell_in_Å": {"r²SCAN": {"a": 3.317, "c": 25.809}, "HSE06": {"a": 3.313, "c": 25.837}, "PBEsol": {"a": 3.317, "c": 25.791}}, "sites_in_r²SCAN": [["Zn", "3a", 0.0, 0.0, -0.0004], ["In", "3a", 0.0, 0.0, 0.2153], ["Ga", "3a", 0.0, 0.0, 0.4313], ["O", "3a", 0.0, 0.0, 0.0973], ["O", "3a", 0.0, 0.0, 0.3548], ["O", "3a", 0.0, 0.0, 0.507], ["O", "3a", 0.0, 0.0, 0.9232]], "starting_structure": "a calculated one from the Materials Project"}, "the_guest's_place_in_r²SCAN_as_fractions_of_the_cell": [0.0, 0.0, 0.215], "nearby_atoms_in_r²SCAN_in_Å_from_the_guest_with_x_along_a_and_y_in_the_plane_of_a_and_b": [["Co", 0.0, 0.0, 0.0], ["O", -1.45, 0.83, 0.99], ["O", 0.0, -1.67, 0.99], ["O", 1.45, 0.83, 0.99], ["O", -1.45, -0.84, -1.02], ["O", 0.0, 1.67, -1.02], ["O", 1.45, -0.84, -1.02], ["O", 0.0, 0.0, -3.18], ["In", 1.64, -2.83, -0.02], ["In", 1.63, 2.83, -0.02], ["In", -1.63, 2.83, -0.02], ["In", 3.27, 0.0, -0.02], ["In", -3.27, 0.0, -0.02], ["In", -1.64, -2.83, -0.02]]}, "notes": {"on all the methods": ["These values are for this defect alone, spread at random, with no clusters or precipitates. The higher concentrations may be far more than the crystal can dissolve.", "A charged defect comes with free carriers or with other defects that balance its charge, and their own scattering is left out, as is any heat that carriers conduct. For a shallow dopant, the free carriers can scatter more than the dopant does.", "The charge's pull on the ions is included only within the supercell. In 16 tests in r²SCAN, carrying it on to 11 Å by Coulomb's law typically raised the added resistivity by about 10% (from −4 to +21%), so it's probably a little low here, unless other charges screen that pull. The rates at the lowest frequencies typically rose by half, and at most nearly threefold, while some others fell. In 56 more tests it moved the lowest resonance by over 10% in about a tenth, and at most by a factor of two.", "Scattering by the defect's spin, or by its hopping between equivalent distortions, is left out.", "In r²SCAN the defect has less symmetry in the small supercell than in the large one. So where HSE06 and PBEsol split neighbours or stiffnesses that are alike in r²SCAN, that's probably their small supercell's doing.", "Spin–orbit coupling is left out.", "In r²SCAN, the added resistivity at 1e20 per cm³ changes by 0.16% without the finest mesh of wavevectors, by relaxation times, and by 27% if the second neighbours' own force constants come from the strain alone. So the change in the bonds reaches far, and some of it probably lies beyond the atoms that were moved.", "The real material's atoms are disordered, which scatters phonons strongly. This ordered model conducts much better, so a defect lowers its conductivity by a larger share.", "The pure crystal's own force constants and scattering rates were calculated once beforehand, in 1,491 core-hours, which the runs below leave out.", "VASP prints its BRMIX warning once in a charged cell's first, rough run, since that starts from neutral atoms' density. That one is harmless."], "on PBEsol": ["Its highest filled level lies only 0.12 eV below the lowest empty one of that spin. The force constants are sensitive to that gap, and phonons may also scatter by exciting the electrons, which is left out."]}, "run_times": ["r²SCAN relaxation in VASP, 3 runs (63 atoms): 3,676 to 4,518 s each on 16 vCPUs (AMD EPYC, Intel Xeon).", "r²SCAN force constants in VASP, 5 runs (63 atoms): 6,229 to 16,526 s each on 16 vCPUs (AMD EPYC, Intel Xeon).", "the change in the force constants, and the supercell's stability, 4 runs: 1 to 2 s each on 4 vCPUs (AMD EPYC, Intel Xeon).", "r²SCAN relaxation in VASP, 2 runs (175 atoms): 2,296 to 10,570 s each on 32 vCPUs (Intel Xeon).", "r²SCAN force constants in VASP, 3 runs (175 atoms): 7,344 to 8,132 s each on 32 vCPUs (AMD EPYC, Intel Xeon).", "the T-matrix, and the Boltzmann equation in phono3py, 3 runs: 223 to 274 s each on 16 vCPUs (AMD EPYC, Intel Xeon).", "the scattering's phase shifts, for any resonances, 3 runs: 71 to 87 s each on 16 vCPUs (AMD EPYC, Intel Xeon).", "HSE06 relaxation in VASP (63 atoms): 9,037 s on 32 vCPUs (Intel Xeon).", "HSE06 single point, with the orbitals' phases, in VASP (63 atoms): 8,271 s on 32 vCPUs (Intel Xeon).", "HSE06 force constants in VASP, 5 runs (63 atoms): 16,863 to 23,682 s each on 32 vCPUs (AMD EPYC, Intel Xeon).", "PBEsol relaxation in VASP (63 atoms): 1,401 s on 16 vCPUs (Intel Xeon).", "PBEsol force constants in VASP (63 atoms): 7,878 s on 16 vCPUs (AMD EPYC)."]}